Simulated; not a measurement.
{"formula": "CsHF3", "space_group": "P2_1/c", "property": "band gap", "method": {"name": "HSE06, without phonons or spin–orbit coupling, but for the values that name the coupling", "program": "dft"}, "notes": ["Coordinates of k are in the reciprocal axes of the conventional cell."], "structure": {"cell": {"a": 5.436, "b": 7.286, "c": 10.335, "beta": 111.4}, "sites": [["Cs", "4e", 0.2214, 0.2296, 0.1418], ["H", "4e", 0.195, 0.7218, 0.1483], ["F", "4e", 0.0955, 0.6254, 0.1884], ["F", "4e", 0.3084, 0.6679, 0.5994], ["F", "4e", 0.4509, 0.5855, 0.0243]], "relaxed_in": "r²SCAN", "starting_structure": "a calculated one from the Alexandria database"}, "values": {"band_gap_eV": 4.17, "gap_type": "indirect, but nearly direct", "valence_top_at": "zone-boundary point k = (0.5, 0.5, 0)", "conduction_bottom_at": "zone-boundary point k = (0.5, 0, 0)", "least_direct_gap_eV": 4.19, "least_direct_gap_at": "zone-boundary point k = (0.5, 0.5, 0)", "band_gap_with_spin_orbit_eV": 4.16}, "ground_state": {"method": "r²SCAN", "program": "dft", "energy_above_hull_meV_per_atom": 20, "band_gap_eV": 2.73, "magnetic_order": "none"}, "notes_on_the_results": {"notes": ["The gap with spin–orbit coupling is HSE06's, less the 0.01 eV that the coupling takes from the gap in r²SCAN on this structure."], "on_the_method": {"known_error": "In our tests on ten ionic halides to which it gave 4 to 6 eV, HSE06 was 1.1 to 2.6 eV narrower than the measured band gap."}}, "run_times": {"this_property": ["HSE06 single point with band energies (20 atoms, 30 k-points, bands at 6 k-points): 31 s on 16 vCPUs (Intel Xeon).", "r²SCAN+SOC single point with band energies (20 atoms, 30 k-points, with a search for the band edges over many further k-points): 29 s on 16 vCPUs (Intel Xeon).", "Together these used 16 vCPU-minutes.", "Of these, the runs added for a study of the band edges with spin–orbit coupling (methods run: r²SCAN+SOC) used 7.7 vCPU-minutes.", "A calculation may also rest on runs that weren't added for it."]}}